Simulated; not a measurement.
{"formula": "MgZn4Bi", "space_group": "F-43m", "property": "orbital make-up of the electronic states", "method": {"name": "r²SCAN, with Löwdin's projections of the states", "program": "our DFT code", "known_error": "In our tests on 61 crystals, our DFT code and VASP agreed within 0.05 eV on a centre and 1 point on a share nine times in ten, but another choice of orbitals often changes a share by 10 to 60% of itself, and typically moves a centre by 0.1 eV, or by 0.3 for an early metal's d and 0.7 for a metal's p."}, "notes": ["Our DFT code projects the states on free atoms' orbitals, made orthogonal by Löwdin's method, and our own script averages over energy, so counts and shares are approximate.", "A shell's centre is the mean energy of the middle 80% of its filled states, over all its element's atoms, and its marks are the means around their 10% and 90% points. Its count includes its share of the bonds, so a formally empty shell has one too.", "In our tests against measurement (in arXiv:1505.05245 and arXiv:2007.11150), r²SCAN put the d states of Zn and Cd 1.6 to 3.2 eV too high.", "Energies are from the Fermi level, and states are counted down to −17 eV. A shell may have gaps between its marks, so its centre is a mean and needn't be a level. Weight in a distant band can pull a mark far out, and the centre too.", "Densities of states are of both spins, and are converged to about 5%, except beside narrow peaks and in dips. Those at the Fermi level are averaged over about 0.1 eV, so beside a steep edge they take in its tail.", "These states are calculated without spin–orbit coupling, which would split Bi 6p."], "caution": "Some of these results are doubtful; see the notes after them.", "structure": {"cell": {"a": 7.604}, "sites": [["Mg", "4a", 0, 0, 0], ["Zn", "16e", 0.6264, 0.6264, 0.6264], ["Bi", "4c", 0.25, 0.25, 0.25]], "relaxed_in": "r²SCAN", "starting_structure": "a calculated one from the Alexandria database"}, "values": {"filled_shells": {"Zn 3d": {"electrons_per_atom": 10.0, "centre_eV": -7.93, "lower_mark_eV": -8.4, "upper_mark_eV": -7.5}, "Bi 6s": {"electrons_per_atom": 2.0, "centre_eV": -11.57, "lower_mark_eV": -12.6, "upper_mark_eV": -5.6}, "Bi 6p": {"electrons_per_atom": 4.1, "centre_eV": -4.04, "lower_mark_eV": -7.7, "upper_mark_eV": -1.2}}, "states_at_the_fermi_level_per_eV_per_atom": 0.29, "mean_states_per_eV_per_atom_in_ranges_from_the_fermi_level": {"−1.5 to 0 eV": 0.32, "−0.3 to 0 eV": 0.29, "0 to 0.3 eV": 0.32, "0 to 1.5 eV": 0.36}, "shares_at_the_fermi_level_percent": {"Bi 6p": 19, "Zn 3d": 2, "the rest": 79}, "states_at_the_fermi_level_per_eV_per_atom_of_its_element": {"Zn 3d": 0.008, "Bi 6s": 0.008, "Bi 6p": 0.34}}, "ground_state": {"method": "r²SCAN", "program": "our DFT code", "energy_above_hull_meV_per_atom": 172, "magnetic_order": "none"}, "notes_on_the_results": {"notes": ["Within 1.5 eV of the Fermi level the density of states, per eV and atom and averaged over about 0.1 eV, is highest (0.42) at +0.85 eV. Within 1.5 eV of the Fermi level it is lowest (0.23) at the lower end of that range.", "The rest of the states lies in shells that aren't named, such as most elements' outer s, or in no orbital, as between the atoms. At the Fermi level it is so large that the named shells are a poor description. Most metals' empty p shells aren't projected on, so their neighbours' counts and shares take in part of that weight."]}, "run_times": {"this_property": ["Our DFT code, r²SCAN single point with density of states (6 atoms, 8×8×8 k-mesh, 15×15×15 k-mesh for the density of states): 45 s on 4 vCPUs (Intel Xeon)."]}}